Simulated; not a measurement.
{"formula": "Fe2P5O15", "space_group": "Pc", "property": "band gap", "method": {"name": "HSE06, without phonons or spin–orbit coupling", "program": "dft", "known_error": "In our tests on 44 magnetic insulators of 3d metals, HSE06 missed the measured gap, mostly an edge of absorption, by 0.7 eV on average, and was usually too wide."}, "notes": ["The least direct gap is taken within one spin.", "HSE06 can hold up moments and open a false gap in a compound that is really a metal, as many with one d electron or a mixed valence are.", "Coordinates of k are in the reciprocal axes of the conventional cell.", "The remaining notes are on the crystal's structure and ground state.", "r²SCAN+U can choose the wrong magnetic order, or give one to a crystal that really has none."], "caution": "The crystal's structure or ground state is in some doubt; see the notes after the results.", "values": {"band_gap_eV": 1.03, "gap_type": "between opposite spins", "valence_top_at": "zone-boundary point k = (0, 0.5, 0)", "conduction_bottom_at": "Γ", "least_direct_gap_eV": 3.08, "least_direct_gap_at": "zone-boundary point k = (0, 0.5, 0)", "sizes_of_the_largest_moments_within_atomic_spheres_μB": {"Fe": 4.11}}, "structure": {"cell": {"a": 5.257, "b": 8.056, "c": 13.409, "beta": 106.85}, "sites": [["Fe", "2a", 0, 0.2091, 0], ["Fe", "2a", 0.1402, 0.2146, 0.4382], ["P", "2a", 0.0694, 0.4339, 0.2231], ["P", "2a", 0.4262, 0.3196, 0.8608], ["P", "2a", 0.5779, 0.0249, 0.3244], ["P", "2a", 0.563, -0.008, 0.6069], ["P", "2a", 0.7194, 0.3261, 0.5777], ["O", "2a", 0.133, 0.3284, 0.1436], ["O", "2a", 0.2184, 0.2873, 0.9129], ["O", "2a", 0.3062, 0.4363, 0.7615], ["O", "2a", 0.2756, 0.0311, 0.5511], ["O", "2a", 0.4013, 0.1275, 0.3678], ["O", "2a", 0.4585, 0.1536, 0.7963], ["O", "2a", 0.4355, 0.3602, 0.5194], ["O", "2a", 0.5693, 0.0947, 0.213], ["O", "2a", 0.6949, 0.3773, 0.919], ["O", "2a", 0.7256, 0.1587, 0.644], ["O", "2a", 0.7045, 0.1134, 0.0509], ["O", "2a", 0.8119, 0.4537, 0.6702], ["O", "2a", 0.8685, 0.0194, 0.3856], ["O", "2a", 0.9178, 0.3097, 0.5186], ["O", "2a", 1.0065, 0.3567, 0.3153]], "relaxed_in": "r²SCAN+U (U = 2.5 eV on Fe)", "starting_structure": "a calculated one from the Materials Project"}, "ground_state": {"method": "r²SCAN+U", "program": "dft", "energy_above_hull_meV_per_atom": 28, "band_gap_eV": 0.47, "magnetic_order": "ferrimagnetic", "kind_of_order_is_decided_in_this_method": false}, "notes_on_the_results": {"notes": ["The valence top is in the majority spin, and the conduction bottom in the other.", "The remaining notes are on the crystal's structure and ground state.", "The crystal's relaxation moved far from the starting structure.", "The magnetic order is undecided, since the lowest states are too close to rank with confidence."]}, "run_times": {"this_property": ["HSE06 single point with band energies (44 atoms, 16 k-points, bands at 4 k-points, spin-polarised): 95 s on 32 vCPUs (AMD EPYC)."]}}